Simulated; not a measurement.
{"formula": "C17H16AgClN2", "space_group": "P-1", "property": "effective masses", "method": {"name": "r²SCAN+rVV10 without spin–orbit coupling or phonons, as the bare bands' conductivity masses, averaged over each edge's carriers at 300 K", "program": "The DFT code and BoltzTraP2 26.3.1"}, "notes": ["A carrier's mass is the harmonic mean over directions.", "The distance to the next band is the least at one k-point, among the states within 0.1 eV of the edge.", "A density-of-states mass gives the effective density of states at 300 K, and can lie under the conductivity mass where a band isn't parabolic.", "Values are capped at 50 mₑ. A heavier mass is only rough, and the interpolation's noise can make it far too light.", "Coordinates of k are in the reciprocal axes of the conventional cell.", "The remaining notes are on the crystal's structure and ground state.", "r²SCAN+rVV10 puts Cu's and Ag's filled d levels too high, so such a compound's gap is typically 0.6 to 1.1 eV too narrow, and can close."], "caution": "Some of these results are doubtful; see the notes after them.", "structure": {"cell": {"a": 7.959, "b": 9.833, "c": 10.104, "alpha": 89.79, "beta": 69.09, "gamma": 86.29}, "sites": [["Ag", "2i", 0.0137, 0.1911, 0.4287], ["C", "2i", 0.0866, 0.3171, 0.2553], ["C", "2i", 0.102, 0.4713, 0.6365], ["C", "2i", 0.1224, 0.5015, 0.1162], ["C", "2i", 0.1961, 0.9011, 0.8353], ["C", "2i", 0.1941, 0.8508, 0.9646], ["C", "2i", 0.2356, 0.3986, 0.0383], ["C", "2i", 0.2764, 0.4406, 0.6607], ["C", "2i", 0.3101, 0.1546, 0.0828], ["C", "2i", 0.3482, 0.3064, 0.652], ["C", "2i", 0.359, 0.9282, 0.7304], ["C", "2i", 0.3708, 0.5464, 0.6852], ["C", "2i", 0.3544, 0.8294, 0.9898], ["C", "2i", 0.3915, 0.6158, 0.3098], ["C", "2i", 0.4637, 0.4817, 0.2998], ["C", "2i", 0.4824, 0.1408, 0.1134], ["C", "2i", 0.481, 0.0923, 0.2439], ["C", "2i", 0.4853, 0.7216, 0.3339], ["N", "2i", 0.0337, 0.45, 0.2481], ["N", "2i", 0.2106, 0.2873, 0.1248], ["H", "2i", 0.0464, 0.3762, 0.6215], ["H", "2i", 0.072, 0.9214, 0.8155], ["H", "2i", 0.0969, 0.6049, 0.0895], ["H", "2i", 0.0669, 0.8333, 0.0482], ["H", "2i", 0.1253, 0.5321, 0.5417], ["H", "2i", 0.2206, 0.0777, 0.1403], ["H", "2i", 0.2731, 0.2244, 0.6341], ["H", "2i", 0.2626, 0.6392, 0.298], ["H", "2i", 0.33, 0.3949, 0.9307], ["H", "2i", 0.3156, 0.651, 0.6914], ["H", "2i", 0.3381, 0.1398, 0.9696], ["H", "2i", 0.3593, 0.9675, 0.6298], ["H", "2i", 0.3512, 0.7947, 0.0928], ["H", "2i", 0.3539, 0.0674, 0.3238], ["H", "2i", 0.3906, 0.3986, 0.282], ["H", "2i", 0.428, 0.8256, 0.3408], ["Cl", "2i", 0.0516, 0.8986, 0.3405]], "relaxed_in": "r²SCAN+rVV10", "starting_structure": "a measured one from the Crystallography Open Database"}, "values": {"electron_mass_mₑ": 1.8, "electron_masses_by_direction_mₑ": {"at 18° from a": 1.3, "at 22° from the normal to the ac plane": 1.8, "at 15° from the normal to the ab plane": 3.9}, "electron_density_of_states_mass_mₑ": 1.9, "effective_density_of_conduction_states_at_300_K_per_cm3": 6.3e+19, "conduction_bottom_at": "zone-boundary point k = (0, 0.5, −0.5)", "distance_to_the_next_conduction_band_eV": 0.18, "hole_mass_mₑ": 34, "hole_masses_by_direction_mₑ": {"at 4° from [1−10]": 15, "at 19° from [11−1]": "over 50", "at 9° from [111]": "over 50"}, "hole_density_of_states_mass_mₑ": 12, "effective_density_of_valence_states_at_300_K_per_cm3": 1e+21, "valence_top_at": "zone-boundary point k = (0.5, 0, 0)", "distance_to_the_next_valence_band_eV": 0.18}, "ground_state": {"method": "r²SCAN+rVV10", "program": "dft", "energy_above_hull_meV_per_atom": 200, "magnetic_order": "none"}, "notes_on_the_results": {"notes": ["Holes, whose edge lies at the zone-boundary point k = (0.5, 0, 0): 15.1 mₑ at 4° from [1−10], 67 at 19° from [11−1] and 170 at 9° from [111], with a harmonic mean of 34.5. Their density-of-states mass, with all bands and valleys, is 12.0 mₑ. At the edge's own wavevector, the next band lies 0.39 eV lower. Among the states within 0.1 eV of the edge, that vertical distance falls to about 0.18 eV.", "The remaining notes are on the crystal's structure and ground state.", "Its volume ends 7% smaller than in the measured structure from which it began. The calculation leaves out thermal and zero-point expansion."], "on_the_method": {"known_error": "We have no test on crystals of molecules or on bands as narrow as its holes', whose masses depend strongly on the functional, and whose real carriers often hop as small polarons."}}, "run_times": {"this_property": ["r²SCAN+rVV10 single point with band energies, 5 runs (74 atoms, 18 k-points): from 43 s (bands at 38 k-points) to 3.0 min (bands at 320 k-points) on 16 vCPUs (Intel Xeon), summing to 7.2 min.", "BoltzTraP2, band interpolation and Boltzmann transport (74 atoms, 7 bands, 448 irreducible k-points): 5 s on 4 vCPUs (AMD EPYC).", "Together these used 1.9 vCPU-hours."]}}